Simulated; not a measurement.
{"title": "A matched pair for the selective deposition of HfO₂: HfCl₄, with hexyne as the inhibitor, on Cu(111) and on ZrO₂", "precursor": "HfCl₄ [hafnium tetrachloride]", "inhibitor": "hexyne [3-hexyne]", "co-reactant": "H₂O [water]", "series": ["Selective deposition: HfCl₄ [hafnium tetrachloride], after each inhibitor, on two surfaces. The first is bare Cu(111), and the second is hydroxylated monoclinic ZrO₂(-111), with 4.5 bridging OH per nm²", "Selective deposition: HfCl₄ [hafnium tetrachloride], after hexyne [3-hexyne], on two surfaces. The first is bare Cu(111), and the second is each member in turn"], "method": "Plane-wave PAW DFT, on periodic slabs. Learned potentials quenched any glass and proposed the poses and paths, and r²SCAN+rVV10 refined the lowest, so it gives the structures, bond lengths and charges. The other functionals' energies are single points on those structures, with hybrids only where the slab has a gap. A lower pose or path may exist, and only a few sorts of first reaction were searched. On a layer those were up to three sorts at what is left of the surface, and one attack on the inhibitor.", "known_errors": "Such calculations failed our test of whether they predict a measured selectivity. A kinetic rule, which we fixed beforehand, turned their energies into a call of growth on one surface, on the other, or with no selectivity. It was right for 22 of 50 published cases (44%), where always saying “no selectivity” is right for 25. Of the 25 selective cases it got 6 and had 3 backwards, and it called 9 of the other 25 selective. Where all the functionals agreed it was right for 19 of 38. On 24 further cases it got 11, as does that same guess. This tests the slabs, the energies and that rule together, and says nothing of any one energy's accuracy. The simpler comparisons of rates that are given here weren't tested themselves, and neither they nor the methods' agreement should be read as a forecast of whether or where a film grows. Each surface is one small, ideal patch, which is taken to stay as it is. A rate is that of the most reactive site that was found, however scarce, so a face with few such sites can seem as reactive as one with many. Steps, grain boundaries, dirt, later reactions, the precursor's decomposition in the gas and the growth of nuclei are left out, so a ratio of first steps' rates isn't a film's selectivity. This method's transition states missed our check against measurements: r²SCAN+rVV10 put 18 of 19, mostly of small molecules on silicon and metals, lower against the gas than experiments do, and was off by 0.38 eV on average (76% of their mean size, or 3.7 decades in a rate at 250 °C), and rev-vdW-DF2 by 0.30 eV (59%). A second check judged r²SCAN+rVV10's mean errors by pass marks that we fixed beforehand. Its measurements are mostly of small molecules, and its desorptions mostly of weakly bound ones, near 200 K. The 55 free-energy barriers to desorption from metals were 22% off, mostly too high, which passes, but is no better than guessing one value for all (rev-vdW-DF2 was 30% off, mostly too low, and misses). Without Au and Ag r²SCAN+rVV10's error is 32%, which would miss. The 31 on bare oxides and graphite were 18% off, which passes (rev-vdW-DF2 was 29% off, and misses). The 20 prefactors of desorption were 1.5 decades off, mostly too high, which only just passes, but is no better than guessing one value for all. The 16 free-energy barriers to a first reaction on metals were 26% off, mostly too low, which misses (rev-vdW-DF2 was 26% off, mostly too low, and misses). The 14 free-energy barriers to a layer's decomposition on metals were 51% off, mostly too high, which misses, and is no better than guessing one value for all (rev-vdW-DF2 was 50% off, and misses). The worst was four times too high, in a perfect layer that left its fragments no free site, and 3 more layers gave no value. The 10 chances that a precursor reacts at a collision were 4.2 decades off, too high in 8, which misses, and is no better than guessing one value for all (rev-vdW-DF2 was 4.0 decades off, too high in 8, and misses). About half of those references are our estimates from the dose that saturates a face, whereas the calculation is for its best site. The 12 chances that H₂ or CH₄ reacts at a collision with a metal were 1.6 decades off, too high in 12, which passes (rev-vdW-DF2 was 1.0 decades off, too high in 10, and passes). The 43 full layers' densities were 27% off, which misses. On metals the outcome was right for 42 of 43 molecules that react on heating, and 18 of 27 that leave whole, which misses. Another 5 of its slowest cases hadn't ended. No rate was checked for a precursor of Mo, Ru or Hf, on a native oxide, or for any precursor on a layer.", "definitions": "Energies are electronic ones, in eV, with no zero-point term. A binding energy, a top and a reaction energy count from the surface and the molecule apart, and are negative where they lie lower. A reaction's top is its highest saddle, or what stands in for one, and its products may lie higher still. Its barrier is that top above the whole molecule's bound state, as it's given. No barrier was searched between that state and the gas or a path's start, so the desorption barrier is taken as the binding's size. A reaction's values are those of the site where its path was followed, and its product may lie lower at another. A table of the fastest reaction's rates takes each method's own fastest at each temperature. But on a layer each reaction's way in from the gas was followed too, and gives the top where it's the harder step. A layer's loss counts from the intact layer, with any co-reactant apart. It's that of one of the better-held molecules, so a weaker one may go sooner, and the last ones later. A method that has no value for it is given r²SCAN+rVV10's in the fates. Those and the uptakes are a freshly dosed layer's, before any co-reactant. A star marks what is bound to the surface, and ·H a molecule or ligand that has taken up a hydrogen.", "rates": {"about": "Rates are by transition-state theory, from each named method's energies on r²SCAN+rVV10's structures, with a value for each temperature. The spread is the range of the methods' logarithms. rev-vdW-DF2 and optB88-vdW are close kin, so their agreement shows little. Gases are ideal, with their translation, rigid rotation, symmetry number and spin. Calculated vibrations are r²SCAN+rVV10's harmonic ones, of the whole molecule and of the surface's light atoms that it engages. A small imaginary one counts as real, and any under 50 cm⁻¹ is raised to that. Vibrations from the clean face are r²SCAN+rVV10's harmonic ones for the same sort of state without the inhibitor, so they leave out any entropy that crowding takes. Estimated vibrations come from a rule of ours, which turns a gas's rigid motions into soft vibrations and is fitted to calculated ones, so their prefactors are only typical ones. On 919 calculated states, most of them outside that fit, it misses the free energy's thermal part by 12% on average (about 13-fold in a rate at 280 °C), and by far more with bulky ligands, so it's shifted to match a like calculated state where there is one. Every site is taken to cover 0.2 nm², to match the calculated one, to ignore its neighbours and to trap each molecule that strikes it while it's empty. Desorption follows from that by detailed balance. “At once” marks a constant over kT/h, about 10¹³ s⁻¹, where this theory fails and no spread is given. A reaction's rate is how fast an unreacted site is converted for good, if that were its only reaction. A product can fall back until its by-product leaves, or until a further step uses it up, which is assumed to take a second. Only the time that a site spends unreacted is counted, so a rate can exceed that step's. A layer's group that leaves as a molecule counts as lost only once it's in the gas. An H atom that splits off an arriving molecule on a metal is assumed not to return. The rate includes the wait for a molecule, so it can't exceed the collisions, and methods that all reach that limit may still differ on the barrier. Tunnelling, other conformers and a weakly bound molecule's free gliding are left out, so the spread isn't the whole error. These are single steps on an ideal face, and not rates of growth.", "celsius": [150, 250, 350], "pressures_Pa": {"precursor": 10, "inhibitor": 100, "co-reactant": 100}}, "surfaces": {"Cu(111)": {"is": "bare Cu(111)", "work_function_eV": {"r²SCAN+rVV10": 4.93}}, "ZrO₂": {"is": "hydroxylated monoclinic ZrO₂(-111), with 4.5 bridging OH per nm²", "note": "Every OH bridges two Zr, whereas half of those on the like face of HfO₂ are terminal, so the two differ in their sites as well as their cation.", "slab's_band_edges_from_the_vacuum_eV": {"r²SCAN+rVV10": {"highest_filled": -6.52, "lowest_empty": -2.09}, "HSE06-D3(BJ)": {"highest_filled": -7.22, "lowest_empty": -1.67}}}}, "precursor_on_the_clean_surfaces": {"Cu(111)": {"cell": "0.88 nm², 64 atoms before the gas, 4×4 k-points and 510 eV", "whole_molecule": {"held_by": "4 bonds between its Hf and the face's Cu and 3 bonds between its Cl and the face's Cu", "shortest_distances_Å": {"its Hf to the face's Cu": 2.51, "its Cl to the face's Cu": 2.43}, "its_most_stretched_bond": "Hf–Cl, by 8%", "bader_charge_of_the_bound_molecule_e": -0.3, "binding_energy_eV": {"r²SCAN+rVV10": -1.24, "rev-vdW-DF2": -0.72, "optB88-vdW": -0.78, "spread": "0.52 eV (42%)"}, "vibrations": "calculated", "desorption": {"log10_prefactor_per_second_at_250_C": 16.5, "log10_rate_constant_per_second": {"r²SCAN+rVV10": [3.0, 5.6, 7.4], "rev-vdW-DF2": [9.2, 10.6, 11.6], "optB88-vdW": [8.5, 10.1, 11.1], "spread": [6.2, 5.0, 4.2]}}}, "fastest_reaction_by_r²SCAN+rVV10_at_250_C": {"equation": "HfCl₄ → HfCl₃* + Cl*", "doubts": ["Some of these results are doubtful; see the notes after them."], "sort": "scission of its Hf–Cl bond", "lengths_at_its_top_Å": {"Hf–Cl, parting": 2.95}, "bader_charge_of_the_gas's_atoms_at_its_end_e": -0.21, "barrier_eV": {"r²SCAN+rVV10": 0.13, "rev-vdW-DF2": 0.08, "optB88-vdW": 0.08, "spread": "0.05 eV (38%)"}, "top_eV": {"r²SCAN+rVV10": -1.11, "rev-vdW-DF2": -0.64, "optB88-vdW": -0.7, "spread": "0.47 eV (42%)"}, "vibrations": "calculated", "log10_prefactor_per_second_at_250_C": 12.8, "notes_on_the_results": {"doubts": ["By r²SCAN+rVV10 at 250 °C its product mostly falls back, so its rate rests on the assumed further step, and would be higher if that is quicker, as when its parts move apart on the metal or one of them desorbs."]}}, "log10_rate_of_the_fastest_reaction_per_site_per_second": {"r²SCAN+rVV10": [0.0, -1.4, -3.1], "rev-vdW-DF2": [-4.6, -6.1, -7.0], "optB88-vdW": [-3.9, -5.5, -6.5], "spread": [4.6, 4.7, 3.9]}}, "ZrO₂": {"cell": "1.33 nm², 126 atoms before the gas, 1×1 k-points and 540 eV", "doubts": ["Some of these results are doubtful; see the notes after them."], "whole_molecule": {"held_by": "2 bonds between its Hf and the face's O, 2 bonds between its Cl and the face's Zr and 1 hydrogen bond between its Cl and the face's H", "shortest_distances_Å": {"its Hf to the face's O": 2.09, "its Cl to the face's Zr": 2.78, "its Cl to the face's H": 2.09}, "its_most_stretched_bond": "Hf–Cl, by 11%", "bader_charge_of_the_bound_molecule_e": -0.18, "binding_energy_eV": {"r²SCAN+rVV10": -3.46, "rev-vdW-DF2": -2.94, "optB88-vdW": -3.14, "HSE06-D3(BJ)": -3.88, "ωB97M-V": -3.7, "spread": "0.94 eV (27%)"}, "vibrations": "calculated", "desorption": {"log10_prefactor_per_second_at_250_C": 17.4, "log10_rate_constant_per_second": {"r²SCAN+rVV10": [-22.8, -15.1, -9.9], "rev-vdW-DF2": [-16.5, -10.0, -5.6], "optB88-vdW": [-18.9, -12.0, -7.3], "HSE06-D3(BJ)": [-27.7, -19.1, -13.2], "ωB97M-V": [-25.6, -17.3, -11.8], "spread": [11.2, 9.1, 7.6]}}}, "fastest_reaction_by_r²SCAN+rVV10_at_250_C": {"equation": "O–H* + HfCl₄ → O–HfCl₃* + HCl", "doubts": ["Some of these results are doubtful; see the notes after them."], "sort": "exchange of its Cl with the face's O–H", "lengths_at_its_top_Å": {"O–H, parting": 1.11, "H–Cl, forming": 1.68, "Hf–O, forming": 1.95}, "barrier_eV": {"r²SCAN+rVV10": 1.1, "rev-vdW-DF2": 0.98, "optB88-vdW": 1.03, "HSE06-D3(BJ)": 1.07, "ωB97M-V": 1.29, "spread": "0.31 eV (28%)"}, "top_eV": {"r²SCAN+rVV10": -2.36, "rev-vdW-DF2": -1.96, "optB88-vdW": -2.11, "HSE06-D3(BJ)": -2.81, "ωB97M-V": -2.41, "spread": "0.85 eV (36%)"}, "reaction_energy_with_the_by_product_in_the_gas_eV": {"r²SCAN+rVV10": -1.85, "rev-vdW-DF2": -1.54, "optB88-vdW": -1.66, "HSE06-D3(BJ)": -2.25, "ωB97M-V": -2.0, "spread": "0.71 eV (38%)"}, "desorption_barrier_of_the_by_product_eV": {"r²SCAN+rVV10": 0.56, "rev-vdW-DF2": 0.51, "optB88-vdW": 0.56, "HSE06-D3(BJ)": 0.61, "ωB97M-V": 0.51, "spread": "0.10 eV (18%)"}, "vibrations": "calculated and estimated", "log10_prefactor_per_second_at_250_C": 13.2, "notes_on_the_results": {"doubts": ["A stretch of its way has no located saddle, and a higher one may lie there.", "Its top has no imaginary vibration among the atoms that were moved, so it's very flat, or needs more of the face to move.", "One of its bonds parts where no saddle was located, so its saddle is that of another stage.", "Its saddle is very loose, or another motion's."]}}, "log10_rate_of_the_fastest_reaction_per_site_per_second": {"r²SCAN+rVV10": [-1.7, 1.6, 3.6], "rev-vdW-DF2": [0.8, 3.3, 4.0], "optB88-vdW": [-0.1, 2.8, 4.0], "HSE06-D3(BJ)": [-1.8, 1.5, 3.6], "ωB97M-V": [-2.9, 0.4, 2.6], "spread": [3.7, 2.9, 1.4]}, "other_reactions": [{"equation": "HfCl₄ → HfCl₃* + Cl*", "doubts": ["Some of these results are doubtful; see the notes after them."], "r²SCAN+rVV10": {"top_eV": -2.12}, "notes_on_the_results": {"doubts": ["At 250 °C its product mostly falls back.", "Its product is only a shoulder just past the saddle, and no settled form of it was found.", "Its top has no imaginary vibration among the atoms that were moved, so it's very flat, or needs more of the face to move.", "Its saddle is very loose, or another motion's."]}}], "notes_on_the_results": {"doubts": ["The face has rearranged under the bound molecule, in that 1 of its Zr–O bonds parted. The binding includes that, and no barrier to it was searched for."]}}}, "inhibitor_on_the_clean_surfaces": {"Cu(111)": {"cell": "0.88 nm², 64 atoms before the gas, 4×4 k-points and 510 eV", "whole_molecule": {"held_by": "6 bonds between its C and the face's Cu", "shortest_distances_Å": {"its C to the face's Cu": 2.06}, "its_most_stretched_bond": "C–C, by 14%", "bader_charge_of_the_bound_molecule_e": -0.64, "binding_energy_eV": {"r²SCAN+rVV10": -1.9, "rev-vdW-DF2": -1.41, "optB88-vdW": -1.36, "spread": "0.54 eV (28%)"}, "vibrations": "calculated", "desorption": {"log10_prefactor_per_second_at_250_C": 18.7, "log10_rate_constant_per_second": {"r²SCAN+rVV10": [-3.5, 0.7, 3.6], "rev-vdW-DF2": [2.3, 5.4, 7.5], "optB88-vdW": [3.0, 6.0, 8.0], "spread": [6.5, 5.3, 4.4]}}}, "fastest_reaction_by_r²SCAN+rVV10_at_250_C": {"equation": "hexyne → C₆H₉* + H*, by C–H scission", "doubts": ["Some of these results are doubtful; see the notes after them."], "sort": "scission of one of its C–H bonds", "lengths_at_its_top_Å": {"C–H, parting": 1.68}, "bader_charge_of_the_gas's_atoms_at_its_end_e": -0.85, "barrier_eV": {"r²SCAN+rVV10": 1.2, "rev-vdW-DF2": 1.21, "optB88-vdW": 1.3, "spread": "0.10 eV (8%)"}, "top_eV": {"r²SCAN+rVV10": -0.71, "rev-vdW-DF2": -0.2, "optB88-vdW": -0.06, "spread": "0.65 eV (92%)"}, "vibrations": "calculated", "log10_prefactor_per_second_at_250_C": 13.7, "notes_on_the_results": {"doubts": ["By r²SCAN+rVV10 at 250 °C its H could return within a second, so its rate holds only if that H is carried off.", "Its reaction energy is that of a lower form of the product, to which no way was calculated."]}}, "log10_rate_of_the_fastest_reaction_per_site_per_second": {"r²SCAN+rVV10": [1.2, 3.6, 5.0], "rev-vdW-DF2": [1.0, 3.1, 2.9], "optB88-vdW": [0.0, 1.9, 1.7], "spread": [1.2, 1.7, 3.3]}}, "ZrO₂": {"cell": "1.33 nm², 126 atoms before the gas, 1×1 k-points and 540 eV", "whole_molecule": {"held_by": "no bond or hydrogen bond, going by distances", "shortest_distances_Å": {"its H to the face's Zr": 2.79}, "bader_charge_of_the_bound_molecule_e": 0.0, "binding_energy_eV": {"r²SCAN+rVV10": -0.81, "rev-vdW-DF2": -0.67, "optB88-vdW": -0.88, "HSE06-D3(BJ)": -0.95, "ωB97M-V": -0.86, "spread": "0.28 eV (35%)"}, "vibrations": "calculated", "desorption": {"log10_prefactor_per_second_at_250_C": 17.1, "log10_rate_constant_per_second": {"r²SCAN+rVV10": [8.6, 10.2, 11.3], "rev-vdW-DF2": [10.2, 11.6, 12.4], "optB88-vdW": [7.7, 9.5, 10.7], "HSE06-D3(BJ)": [6.9, 8.9, 10.2], "ωB97M-V": [8.0, 9.8, 10.9], "spread": [3.3, 2.7, 2.2]}}}, "fastest_reaction_by_r²SCAN+rVV10_at_250_C": {"equation": "O–H* + hexyne → O–(hexyne·H)*", "doubts": ["Some of these results are doubtful; see the notes after them."], "sort": "addition of the face's O–H across its C≡C bond", "lengths_at_its_top_Å": {"O–C, forming": 2.04}, "bader_charge_of_the_gas's_atoms_at_its_end_e": 0.6, "barrier_eV": {"r²SCAN+rVV10": 1.13, "rev-vdW-DF2": 1.1, "optB88-vdW": 1.15, "HSE06-D3(BJ)": 1.24, "ωB97M-V": 1.28, "spread": "0.18 eV (16%)"}, "top_eV": {"r²SCAN+rVV10": 0.32, "rev-vdW-DF2": 0.43, "optB88-vdW": 0.27, "HSE06-D3(BJ)": 0.29, "ωB97M-V": 0.43, "spread": "0.16 eV (50%)"}, "vibrations": "calculated", "log10_prefactor_per_second_at_250_C": 11.9, "notes_on_the_results": {"doubts": ["Its top is that of an earlier step, on the one way that DFT traced back from its path's start, and another way might be lower.", "A path with a saddle 0.34 eV lower was passed over, for its poorer product or its other stages.", "Its reaction energy is that of a lower form of the product, to which no way was calculated."]}}, "log10_rate_of_the_fastest_reaction_per_site_per_second": {"r²SCAN+rVV10": [-4.3, -3.6, -4.8], "rev-vdW-DF2": [-5.7, -4.8, -6.0], "optB88-vdW": [-3.7, -3.6, -5.2], "HSE06-D3(BJ)": [-4.0, -3.2, -3.3], "ωB97M-V": [-5.6, -4.9, -6.1], "spread": [2.0, 1.7, 2.8]}, "other_reactions": [{"equation": "hexyne → C₆H₁₀*, with new covalent bonds", "doubts": ["Its top is the highest structure on the lowest way through all that DFT's search calculated, and may be no true saddle."], "r²SCAN+rVV10": {"top_eV": 0.32}, "notes_on_the_results": {"doubts": ["At 250 °C its product mostly falls back."]}}]}}, "inhibitor_layers": {"Cu(111)": {"form": "a layer of C₆H₉ from hexyne, held by C–Cu bonds (hexyne → C₆H₉* + ½ H₂)", "molecules_in_the_cell": 4, "molecules_per_nm2": 2.7, "height_Å": 4.5, "bonds_to_the_face": {"C–Cu": {"for_each_molecule": 7.0, "mean_Å": 2.12}}, "share_of_the_face_hidden_from_above": 0.88, "widest_opening_from_above_Å": 2.2, "widest_opening_with_one_missing_Å": 3.4, "energy_of_adding_the_first_eV": {"r²SCAN+rVV10": -0.95, "rev-vdW-DF2": -0.55, "optB88-vdW": -0.5, "spread": "0.45 eV (47%)"}, "loss_by_H₂O": {"equation": "C₆H₉* + H₂O → hexyne + OH*", "doubts": ["Some of these results are doubtful; see the notes after them."], "top_eV": {"r²SCAN+rVV10": 0.21, "rev-vdW-DF2": 0.33, "optB88-vdW": 0.29, "spread": "0.12 eV (57%)"}, "reaction_energy_with_the_by_product_in_the_gas_eV": {"r²SCAN+rVV10": 0.67, "rev-vdW-DF2": 0.56, "optB88-vdW": 0.51, "spread": "0.16 eV (24%)"}, "vibrations": "calculated", "log10_rate_per_molecule_per_second": {"r²SCAN+rVV10": [-1.1, -0.1, 0.2], "rev-vdW-DF2": [-1.7, -1.1, -0.7], "optB88-vdW": [-1.3, -0.7, -0.4], "spread": [0.6, 1.0, 0.9]}, "notes_on_the_results": {"doubts": ["A stretch of its way has no located saddle, and a higher one may lie there.", "The layer is crowded, in that its weakest molecule gains 0.4 eV less than a lone one in r²SCAN+rVV10. Any one molecule's loss can relieve that, so a fast loss may only thin the layer."]}}}, "ZrO₂": {"form": "a layer of C₆H₁₁ from hexyne, held by C–O and C–Zr bonds, in place of some of the face's H (hexyne + H* → C₆H₁₁*)", "doubts": ["Some of these results are doubtful; see the notes after them."], "molecules_in_the_cell": 4, "molecules_per_nm2": 3.0, "height_Å": 4.1, "bonds_to_the_face": {"C–Zr": {"for_each_molecule": 1.0, "mean_Å": 2.7}, "C–O": {"for_each_molecule": 1.0, "mean_Å": 1.33}}, "share_of_the_face_hidden_from_above": 0.93, "widest_opening_from_above_Å": 1.7, "widest_opening_with_one_missing_Å": 4.0, "face's_protons_left_in_the_cell": {"O–H": 2}, "energy_of_adding_the_first_eV": {"r²SCAN+rVV10": -1.97, "rev-vdW-DF2": -1.78, "optB88-vdW": -1.91, "HSE06-D3(BJ)": -2.11, "ωB97M-V": -1.86, "spread": "0.33 eV (17%)"}, "notes_on_the_results": {"doubts": ["By r²SCAN+rVV10 this form wouldn't be taken up in 100 s at 100 Pa and then stay for a second, between 100 and 300 °C, so the layer may not form.", "Its first molecule's energy is -1.97 eV in r²SCAN+rVV10, where the separate calculation of its reactions on the clean face gave -1.25, at another site or in another pose or cell."]}}}, "precursor_on_a_full_layer": {"Cu(111)": {"note": "These take the layer as given, though r²SCAN+rVV10 doesn't show it to stay at 150 °C.", "cell": "1.48 nm², with 168 atoms in the slab and its layer, 2×2 k-points and a cutoff of 510 eV", "doubts": ["Some of these results are doubtful; see the notes after them."], "not_searched": ["No attack on the inhibitor was searched, since none of the usual sorts suits it and this precursor."], "whole_molecule": {"held_by": "bonding of its Hf to an inhibitor's C and bonding of its Cl to the face's Cu", "shortest_distances_Å": {"its Cl to the face's Cu": 2.57, "its Hf to an inhibitor's C": 2.31}, "height_of_its_Hf_above_the_undisturbed_layer's_highest_heavy_atom_Å": 0.2, "bader_charge_of_the_bound_molecule_e": -0.2, "binding_energy_eV": {"r²SCAN+rVV10": -0.96, "rev-vdW-DF2": -0.65, "optB88-vdW": -0.9, "spread": "0.31 eV (32%)"}, "vibrations": "estimated", "desorption": {"log10_prefactor_per_second_at_250_C": 16.8, "log10_rate_constant_per_second": {"r²SCAN+rVV10": [6.1, 8.2, 9.5], "rev-vdW-DF2": [9.8, 11.2, 12.1], "optB88-vdW": [6.9, 8.8, 10.1], "spread": [3.7, 3.0, 2.6]}}}, "fastest_reaction_by_r²SCAN+rVV10_at_250_C": {"equation": "HfCl₄ → HfCl₃* + Cl*", "doubts": ["Some of these results are doubtful; see the notes after them."], "sort": "scission of its Hf–Cl bond", "lengths_at_its_top_Å": {"Hf–Cl, parting": 3.48}, "barrier_eV": {"r²SCAN+rVV10": 0.41, "rev-vdW-DF2": 0.41, "optB88-vdW": 0.45, "spread": "0.04 eV (10%)"}, "top_eV": {"r²SCAN+rVV10": -0.56, "rev-vdW-DF2": -0.24, "optB88-vdW": -0.44, "spread": "0.32 eV (57%)"}, "reaction_energy_eV": {"r²SCAN+rVV10": -0.68, "rev-vdW-DF2": -0.35, "optB88-vdW": -0.53, "spread": "0.33 eV (49%)"}, "vibrations": "from the clean face and estimated", "log10_prefactor_per_second_at_250_C": 13.1, "notes_on_the_results": {"doubts": ["By r²SCAN+rVV10 at 250 °C its product mostly falls back, so its rate rests on the assumed further step, and would be higher if that is quicker.", "The search moved inhibitors by up to 1.9 Å across the face, and the energies include that. No barrier to those moves was calculated, so the layer may block more than this shows."]}}, "log10_rate_of_the_fastest_reaction_per_site_per_second": {"r²SCAN+rVV10": [-5.0, -6.4, -7.3], "rev-vdW-DF2": [-8.9, -9.6, -9.9], "optB88-vdW": [-6.8, -7.8, -8.5], "spread": [3.9, 3.2, 2.6]}, "notes_on_the_results": {"doubts": ["The search moved inhibitors by up to 1.9 Å across the face, and the energies include that. No barrier to those moves was calculated, so the layer may block more than this shows."]}}, "ZrO₂": "It wasn't calculated, since this layer isn't shown to stay at any of these temperatures, by any of the methods."}, "precursor_on_a_layer_with_one_molecule_missing": {"Cu(111)": "Its search failed, or found no lasting reaction though the full layer's did, so no value is given.", "ZrO₂": "It wasn't calculated, since this layer isn't shown to stay at any of these temperatures, by any of the methods."}, "comparison": {"about": "These are calculated steps on ideal slabs, and no forecast of whether or where a film grows, even where the methods agree. A rule that we built on such steps called 22 of 50 published cases of selective deposition rightly (44%), where always saying “no selectivity” gets 25. What follows comes from the same states as the rates above. The precursor's uptake is how often an empty site gains it for at least a second. Where the bound molecule stays that long, every collision is assumed to count, less any that a calculated saddle before that state turns back. Otherwise it's the collisions times the chance of its likeliest reaction that leaves its central atom there. It has a range where a product can fall back or carry that atom off, or where the whole molecule, if it ignored its neighbours, would fill most sites but leaves within a second, as the further step that uses that state up takes a second or no time. Where r²SCAN+rVV10 has a by-product leave within that second, its calculated exit is the further step, and gives no range. By our own criterion the inhibitor stays where a lone molecule takes the layer's form within 100 s at 100 Pa, and then can't return to the gas within a second. A form that loses an H to a metal, or an acidic one to a bare metallic nitride's N or a metal's adsorbed O (whose hop to the metal is assumed), stays instead unless it's over 0.2 eV uphill in free energy, with that H adsorbed or gone as H₂ at 0.1 Pa, and always where we lack the H's energy. The layer is then taken to be complete, unless heat removes one of its molecules, or takes one over the top of a scission on a metal (other than a β hydrogen's), within a second, which may only thin it, and the precursor then has no rate. Nor has it where a form that wouldn't last crosses such a top, or loses one of two fragments other than H, sooner than it returns to the gas. Otherwise, where no form stays the surface is taken to be clean, though a few molecules may still break there, and where only another form does, whose layer wasn't calculated, the precursor has no rate. A layer is full by our own cut-off on what a further molecule gains, and a missing molecule's site is as it was before the inhibitor came. Further bonds, cross-links and reactions of a molecule's leftover ligands are left out, and only a few sorts of loss were searched. A form that has given off a by-product is assumed not to return, though on a hydroxylated oxide it might, by taking a neighbouring OH's proton.", "the_inhibitor's_fate": {"Cu(111)": {"note": "These leave out its decomposition, which has no calculated rate.", "r²SCAN+rVV10": ["stays in another form", "stays unless it decomposes", "stays unless it decomposes"], "rev-vdW-DF2": ["stays but may not fill its layer", "stays but may not fill its layer", "stays only if its by-product can't return"], "optB88-vdW": ["stays but may not fill its layer", "stays only if its by-product can't return", "stays only if its by-product can't return"]}, "ZrO₂": {"r²SCAN+rVV10": ["doesn't stay by the paths that were found", "doesn't stay by the paths that were found", "doesn't stay by the paths that were found"], "rev-vdW-DF2": ["doesn't stay by the paths that were found", "doesn't stay by the paths that were found", "doesn't stay by the paths that were found"], "optB88-vdW": ["doesn't stay by the paths that were found", "doesn't stay by the paths that were found", "doesn't stay by the paths that were found"], "HSE06-D3(BJ)": ["doesn't stay by the paths that were found", "doesn't stay by the paths that were found", "doesn't stay by the paths that were found"], "ωB97M-V": ["doesn't stay by the paths that were found", "doesn't stay by the paths that were found", "doesn't stay by the paths that were found"]}}, "log10_of_the_precursor's_uptake_on_Cu(111)_over_that_on_ZrO₂": {"without the inhibitor": {"r²SCAN+rVV10": ["-3.0 to 0.0", "-5.5 to 0.0", "-7.2 to 0.0"], "rev-vdW-DF2": ["-8.8 to 0.0", "-10.2 to 0.0", "-11.1 to -0.1"], "optB88-vdW": ["-8.1 to 0.0", "-9.6 to 0.0", "-10.6 to 0.0"], "spread": [5.8, 4.7, 3.9]}}, "at_250_C": {"the inhibitor": "By r²SCAN+rVV10, on Cu(111) the inhibitor stays unless it decomposes, and on ZrO₂ it doesn't stay by the paths that were found. On Cu(111) the layer's form lasts only if the H that it loses is carried off. On Cu(111) H₂O removes a better-held molecule of the layer in very roughly 10^0 s (C₆H₉* + H₂O → hexyne + OH*, +0.7 eV), which may only thin it, as it's crowded. What that leaves can differ from the calculated gap. On Cu(111) no rate is given for the layer's loss by heat. On ZrO₂ the inhibitor would react in about 10^3.6 s, so a longer dose or a slightly lower barrier would leave some of it. ", "without the inhibitor": "By r²SCAN+rVV10, on Cu(111) the precursor is taken up by reacting (HfCl₄ → HfCl₃* + Cl*), at about 10^-1 s⁻¹, or at about 10^4 s⁻¹ if that product, which can fall back, is used up at once. On ZrO₂ the precursor binds by 3.5 eV and stays, and is assumed to be taken up at every collision, which is an upper limit, as any barrier on its way in is left out. On ZrO₂ the face has to rearrange to reach its bound state. Its calculated uptake is left undecided between the two by all 3 methods."}}, "run_times": {"about": "Measured hours of all the calculations that this pair draws on, most of which other records share. A card is a GPU.", "programs": ["dft", "dft", "PET-MAD-S 1.6.0", "simple-dftd3 1.7"], "r²SCAN+rVV10": {"core_hours": 726.74, "card_hours": 0.19}, "rev-vdW-DF2": {"core_hours": 105.18}, "optB88-vdW": {"core_hours": 102.6}, "HSE06-D3(BJ)": {"core_hours": 4.68, "card_hours": 0.17}, "ωB97M-V": {"core_hours": 33.47, "card_hours": 0.43}, "searches, and other runs": {"core_hours": 351.81, "card_hours": 0.2}}}